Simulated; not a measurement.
{"formula": "PdIr2S4", "space_group": "Pnma", "property": "Bader charges", "method": {"name": "r²SCAN, with Bader's analysis of the density", "program": "our DFT code", "known_error": "In our tests on over 100 crystals, our DFT code's and VASP's mean charges of an element differed by 0.01 e in the median, and by about 0.3 e at most, in perchlorates, where our DFT code's match a calculation with all the electrons."}, "notes": ["Sites are numbered by element in the order of the structure's list, and are given only where an element's atoms differ by 0.05 e or more.", "A Bader charge is not an oxidation state: in a salt it's usually smaller, and in an alloy it also counts how the atoms share the space.", "Our own script averages the atoms' charges, and gives any maximum of the density on a bond between two like atoms of a non-metal or metalloid to those atoms.", "The values leave out spin–orbit coupling."], "structure": {"cell": {"a": 11.812, "b": 3.594, "c": 11.411}, "sites": [["Pd", "4c", 0.1221, 0.25, 0.0664], ["Ir", "4c", 0.1049, 0.25, 0.4164], ["Ir", "4c", 0.1576, 0.25, 0.7789], ["S", "4c", 0.0288, 0.25, 0.6112], ["S", "4c", 0.2159, 0.25, 0.2349], ["S", "4c", 0.2747, 0.25, 0.9456], ["S", "4c", 0.4403, 0.25, 0.3678]], "relaxed_in": "r²SCAN", "starting_structure": "a calculated one from the Alexandria database"}, "values": {"mean_charges_e": {"Pd": 0.37, "Ir": 0.6, "S": -0.4}, "charges_of_unlike_sites_e": {"S1": -0.43, "S2": -0.33, "S3": -0.33, "S4": -0.49}, "mean_basin_volumes_Å3": {"Pd": 18.5, "Ir": 16.1, "S": 17.6}}, "ground_state": {"method": "r²SCAN", "program": "our DFT code", "energy_above_hull_meV_per_atom": 49, "magnetic_order": "none"}, "notes_on_the_results": {"notes": ["The remaining notes are on the crystal's structure and ground state.", "At its size, the gap in r²SCAN is typically 20 to 40% too narrow, by our tests, and can be under half the real one."]}, "run_times": {"this_property": ["Our DFT code, r²SCAN single point with Bader charges (28 atoms, 96 k-points): 31 s on 16 vCPUs (AMD EPYC)."]}}